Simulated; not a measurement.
{"material": "amorphous Zr₀.₉Hf₀.₁O₂ on monolayer MoTe₂", "family": "amorphous insulators on monolayer channels", "design": {"channel": "MoTe2", "host": "Zr", "guest": "Hf", "share": 0.1, "nitrogen": 0}, "what": "one periodic stack of amorphous Zr₀.₉Hf₀.₁O₂ and monolayer MoTe₂, with two interfaces", "formula": "Hf5Mo12Zr41H8O96Te24", "method": "A stack is periodic, with one perfect trigonal prismatic sheet of 12 formula units between the two faces of a film of the insulator. The film was melted and quenched alone by the learned potential PET-MAD, with every mass set to 25 u, and four hydrogens on each face, which extra anions balance (two H₂O in an oxide). Restraints kept it within 21 Å, the anions apart, and each hydrogen on an anion near its face. That potential, with D3's dispersion, laid the sheet on the film and set the stack's height. Then r²SCAN+rVV10 relaxed its atoms for up to about eight steps at Γ, and r²SCAN at one other k-point lined up the sheet and the film's middle by the potentials at their atoms. The insulator's edges are medians over 6 cells of the glass alone, which PET-MAD quenched and r²SCAN relaxed. They are from PBE0 with 1/ε∞ of exact exchange, in one snapshot of PET-MAD's zero-point and 300 K vibrations. The sheet is cut from the 2H crystal, as r²SCAN+rVV10 relaxes that. Its edges are the free sheet's in HSE06, each moved as spin–orbit coupling moves r²SCAN's. The code is our DFT code, but for the crystal, the spin–orbit shifts and the glass's ε∞, which are VASP's.", "check_against_measurements": {"summary": "This method failed its check, against 20 barriers for holes by photoemission on MoS₂ and WS₂ of one or more layers. A change of insulator was 1.31 eV off (root mean square), where 0.5 was allowed and predicting no change gives 1.28. The values were 1.0 eV off, and the worst, one each of TiO₂ and ZnO, 2.5 eV. Three changes of channel on silica were 0.95 eV off, against 0.57. Six conduction edges by internal photoemission were from 0.4 eV too low to 1.4 eV too high. These figures are from before hydrogen was tethered to the anions in the melt. The channel's gap, which the barrier for electrons subtracts, is unchecked, as are the density, the permittivity and the bonds.", "properties": {}}, "caveats": ["The barriers rest on the dipoles of the film's faces, which the potential and the assumed amount of hydrogen set, and the standard errors leave that out. The potential feels no long-range field, and nothing keeps a film unpolarised. So a stack's barriers are for the film's middle, between faces whose own can differ by 2 eV. An insulator that is grown on a sheet may meet it quite differently, and its screening of the sheet's gap isn't included.", "A stack has a gap if r²SCAN gives it over 0.3 eV at its one k-point. The others are averaged in, and the mean is unsound if they are the majority.", "By our own rule, a cell is partly crystallised if its cations' strongest Bragg peak is over half a perfect crystal's. Glassy ones have 0.15 to 0.4 of it, and some lie between.", "The hybrid's gaps of these glasses can miss those of real films by about 2 eV either way. Silica's is 9.9 eV against a measured 8.9 (Afanas'ev and Stesmans, 2000).", "The quick quench leaves defects in some films, such as molecules of water, or silicon with under four anions."], "this_stack": {"electron_barrier_ev": 1.636, "hole_barrier_ev": 2.565, "r2scan_gap_at_one_k_point_ev": 1.514}, "mean_of_all_stacks": {"electron_barrier_ev": 1.371, "hole_barrier_ev": 2.832, "percent_with_a_gap": 100.0}, "partly_crystallised": false, "strongest_bragg_peak_of_the_cations": 0.304, "closest_pair_across_without_hydrogen": {"atoms": "Te–O", "angstrom": 3.05}, "hydrogens_on_no_anion": 0, "oxygens_with_two_or_more_hydrogens": 0, "quench_ps": 14.1, "structure_from_learned_potential": {"lattice_angstrom": [[12.271, 0.0, 0.0], [-6.135, 10.627, 0.0], [0.0, 0.0, 23.063]], "sites_fractional": [["Mo", 0.127, 0.6534, 0.0701], ["Te", 0.7956, 0.3193, 0.9925], ["Te", 0.7898, 0.321, 0.1477], ["Mo", 0.2948, 0.9888, 0.0691], ["Te", 0.9621, 0.6525, 0.9905], ["Te", 0.9593, 0.6545, 0.146], ["Mo", 0.128, 0.1535, 0.0713], ["Te", 0.7926, 0.8201, 0.991], ["Te", 0.7942, 0.8184, 0.1471], ["Mo", 0.2939, 0.4858, 0.0718], ["Te", 0.9598, 0.1553, 0.9958], ["Te", 0.9597, 0.1514, 0.15], ["Mo", 0.4611, 0.82, 0.0698], ["Te", 0.1244, 0.4823, 0.996], ["Te", 0.128, 0.4885, 0.15], ["Mo", 0.4618, 0.3192, 0.0694], ["Te", 0.1277, 0.9883, 0.9913], ["Te", 0.1255, 0.9836, 0.1466], ["Mo", 0.6266, 0.6529, 0.0693], ["Te", 0.2941, 0.3197, 0.9933], ["Te", 0.2963, 0.3191, 0.1491], ["Mo", 0.7929, 0.9855, 0.0707], ["Te", 0.458, 0.6512, 0.9921], ["Te", 0.462, 0.6543, 0.1483], ["Mo", 0.6261, 0.1525, 0.0691], ["Te", 0.294, 0.8205, 0.9927], ["Te", 0.2944, 0.8219, 0.147], ["Mo", 0.7933, 0.4873, 0.0686], ["Te", 0.4611, 0.1531, 0.9899], ["Te", 0.4605, 0.1528, 0.1478], ["Mo", 0.9602, 0.8198, 0.0678], ["Te", 0.6269, 0.4865, 0.9906], ["Te", 0.6272, 0.4869, 0.1471], ["Mo", 0.959, 0.3194, 0.0734], ["Te", 0.6276, 0.9855, 0.9915], ["Te", 0.6267, 0.9866, 0.1476], ["Zr", 0.6288, 0.1088, 0.593], ["O", 0.2764, 0.7734, 0.2918], ["O", 0.1715, 0.436, 0.4985], ["O", 0.7096, 0.7934, 0.3598], ["O", 0.0135, 0.6341, 0.2794], ["Zr", 0.9161, 0.0476, 0.7856], ["O", 0.9692, 0.3638, 0.595], ["O", 0.2357, 0.5793, 0.3928], ["Zr", 0.9438, 0.3207, 0.6918], ["O", 0.2297, 0.935, 0.5952], ["Zr", 0.3365, 0.7749, 0.3795], ["Zr", 0.8829, 0.1544, 0.4708], ["O", 0.4352, 0.9403, 0.6139], ["O", 0.5458, 0.1131, 0.6829], ["Zr", 0.9732, 0.2144, 0.329], ["O", 0.8564, 0.0304, 0.3443], ["O", 0.1698, 0.3582, 0.8758], ["O", 0.4786, 0.2504, 0.7519], ["O", 0.7349, 0.3284, 0.6155], ["O", 0.2079, 0.8527, 0.3752], ["O", 0.2575, 0.6121, 0.7798], ["O", 0.019, 0.2046, 0.6514], ["O", 0.6229, 0.6728, 0.635], ["O", 0.602, 0.8271, 0.4463], ["Zr", 0.0659, 0.4847, 0.4381], ["O", 0.9861, 0.8508, 0.32], ["Zr", 0.8056, 0.7449, 0.7403], ["O", 0.0352, 0.179, 0.5237], ["O", 0.3297, 0.7518, 0.4719], ["O", 0.224, 0.0149, 0.2772], ["O", 0.6399, 0.9333, 0.6234], ["O", 0.8937, 0.6546, 0.7639], ["O", 0.5682, 0.4443, 0.6931], ["O", 0.749, 0.3097, 0.7309], ["Zr", 0.1209, 0.4767, 0.8405], ["O", 0.1498, 0.8081, 0.4932], ["O", 0.9732, 0.578, 0.4011], ["O", 0.6085, 0.4772, 0.4443], ["Hf", 0.0362, 0.8328, 0.6286], ["O", 0.8171, 0.6993, 0.4224], ["O", 0.2038, 0.1096, 0.3943], ["Zr", 0.8918, 0.8799, 0.3799], ["Zr", 0.1685, 0.1644, 0.6725], ["O", 0.4999, 0.2073, 0.5864], ["O", 0.1143, 0.2171, 0.2879], ["Zr", 0.1383, 0.3472, 0.581], ["Zr", 0.4642, 0.7949, 0.6492], ["O", 0.5845, 0.1233, 0.8142], ["Zr", 0.2068, 0.2443, 0.4533], ["O", 0.1696, 0.0711, 0.503], ["O", 0.2699, 0.6929, 0.5881], ["O", 0.7228, 0.9804, 0.8084], ["Zr", 0.228, 0.2501, 0.8351], ["O", 0.4309, 0.2824, 0.3071], ["O", 0.116, 0.1509, 0.7584], ["O", 0.2772, 0.7807, 0.6942], ["Zr", 0.6481, 0.9246, 0.3652], ["Zr", 0.3411, 0.9825, 0.677], ["Zr", 0.1275, 0.8266, 0.2964], ["Zr", 0.6301, 0.6603, 0.4268], ["O", 0.4884, 0.7462, 0.5619], ["O", 0.483, 0.9545, 0.3903], ["Zr", 0.979, 0.9684, 0.5223], ["O", 0.1519, 0.4584, 0.6565], ["O", 0.8685, 0.2832, 0.2809], ["O", 0.5425, 0.2442, 0.4207], ["Hf", 0.6637, 0.0878, 0.7494], ["O", 0.4161, 0.2938, 0.8541], ["O", 0.4502, 0.8393, 0.8526], ["Zr", 0.3707, 0.5342, 0.3555], ["Zr", 0.4711, 0.5049, 0.635], ["Zr", 0.536, 0.4398, 0.7849], ["O", 0.816, 0.9039, 0.5743], ["O", 0.9096, 0.3297, 0.4743], ["O", 0.3826, 0.2794, 0.4994], ["Zr", 0.2496, 0.1737, 0.3118], ["Zr", 0.4345, 0.1471, 0.8201], ["O", 0.8654, 0.172, 0.7559], ["O", 0.7779, 0.0911, 0.5467], ["O", 0.981, 0.4992, 0.7097], ["O", 0.7961, 0.5351, 0.5276], ["Zr", 0.3507, 0.6075, 0.5108], ["Zr", 0.6554, 0.8777, 0.5279], ["O", 0.0009, 0.3906, 0.3613], ["O", 0.1306, 0.9081, 0.7051], ["O", 0.3137, 0.1313, 0.6598], ["O", 0.9455, 0.8878, 0.7955], ["Zr", 0.9125, 0.4805, 0.3234], ["O", 0.171, 0.7855, 0.8186], ["O", 0.6752, 0.2486, 0.5122], ["Zr", 0.5703, 0.388, 0.3622], ["O", 0.0149, 0.8848, 0.4458], ["O", 0.6409, 0.6321, 0.7748], ["Hf", 0.3365, 0.8033, 0.7858], ["Zr", 0.5638, 0.0989, 0.4483], ["O", 0.8405, 0.94, 0.7095], ["O", 0.3473, 0.4148, 0.7911], ["O", 0.464, 0.7359, 0.3478], ["Zr", 0.8486, 0.4768, 0.7807], ["Zr", 0.2072, 0.9625, 0.4411], ["O", 0.4066, 0.6192, 0.6825], ["O", 0.0382, 0.2164, 0.413], ["Zr", 0.2657, 0.473, 0.7297], ["O", 0.2948, 0.4906, 0.2767], ["O", 0.4356, 0.5709, 0.4489], ["Hf", 0.1253, 0.9079, 0.7922], ["O", 0.0225, 0.1141, 0.8613], ["O", 0.5424, 0.984, 0.5197], ["Zr", 0.8446, 0.0306, 0.6363], ["O", 0.3394, 0.9813, 0.7671], ["O", 0.2899, 0.3499, 0.386], ["O", 0.8549, 0.7321, 0.6559], ["O", 0.0882, 0.3731, 0.7614], ["Zr", 0.6042, 0.3011, 0.675], ["O", 0.6742, 0.7102, 0.514], ["O", 0.3668, 0.0312, 0.4908], ["O", 0.7727, 0.1484, 0.6592], ["Zr", 0.1373, 0.6205, 0.6559], ["O", 0.2273, 0.238, 0.5883], ["Zr", 0.9529, 0.6803, 0.4741], ["O", 0.2319, 0.0696, 0.8352], ["O", 0.6266, 0.9859, 0.2878], ["O", 0.034, 0.6722, 0.6172], ["Hf", 0.741, 0.6576, 0.5791], ["O", 0.7216, 0.0943, 0.4191], ["O", 0.8591, 0.9702, 0.4622], ["O", 0.5804, 0.4737, 0.5753], ["O", 0.3027, 0.3561, 0.681], ["O", 0.509, 0.8974, 0.7309], ["O", 0.7329, 0.4301, 0.327], ["O", 0.0407, 0.006, 0.6162], ["O", 0.6824, 0.4352, 0.8161], ["O", 0.0149, 0.5585, 0.5072], ["O", 0.5407, 0.5399, 0.3515], ["O", 0.335, 0.4849, 0.5761], ["O", 0.9489, 0.451, 0.84], ["Zr", 0.3144, 0.1385, 0.5654], ["O", 0.2033, 0.6335, 0.8909], ["O", 0.9353, 0.7846, 0.5475], ["Zr", 0.8591, 0.4024, 0.5442], ["Zr", 0.3214, 0.8566, 0.5384], ["Zr", 0.5745, 0.3562, 0.5075], ["H", 0.2272, 0.4087, 0.2657], ["H", 0.2771, 0.711, 0.2668], ["H", 0.5449, 0.9692, 0.2754], ["H", 0.792, 0.2247, 0.2611], ["H", 0.9992, 0.1508, 0.8925], ["H", 0.6525, 0.9117, 0.8282], ["H", 0.4111, 0.7826, 0.8849], ["H", 0.177, 0.6927, 0.878]]}, "structure_after_r2scan": {"lattice_angstrom": [[12.271, 0.0, 0.0], [-6.135, 10.627, 0.0], [0.0, 0.0, 23.063]], "sites_fractional": [["Mo", 0.0648, 0.6339, 0.068], ["Te", 0.7352, 0.3023, 0.9899], ["Te", 0.7337, 0.3025, 0.1451], ["Mo", 0.2343, 0.9731, 0.0682], ["Te", 0.9007, 0.6351, 0.9885], ["Te", 0.8993, 0.635, 0.1461], ["Mo", 0.0661, 0.1322, 0.0683], ["Te", 0.734, 0.802, 0.99], ["Te", 0.7338, 0.801, 0.1456], ["Mo", 0.2356, 0.4696, 0.067], ["Te", 0.9002, 0.1358, 0.9913], ["Te", 0.9008, 0.1348, 0.1467], ["Mo", 0.4012, 0.8017, 0.0677], ["Te", 0.0673, 0.4681, 0.9903], ["Te", 0.0698, 0.4697, 0.1463], ["Mo", 0.4074, 0.3024, 0.0673], ["Te", 0.0669, 0.9681, 0.9892], ["Te", 0.0658, 0.9673, 0.1467], ["Mo", 0.566, 0.634, 0.0675], ["Te", 0.237, 0.2982, 0.9914], ["Te", 0.2377, 0.3016, 0.1441], ["Mo", 0.7334, 0.9687, 0.0683], ["Te", 0.401, 0.6354, 0.9887], ["Te", 0.4006, 0.6353, 0.146], ["Mo", 0.5675, 0.1332, 0.0675], ["Te", 0.2335, 0.8052, 0.9916], ["Te", 0.2318, 0.8036, 0.1452], ["Mo", 0.7342, 0.4705, 0.0672], ["Te", 0.4036, 0.1345, 0.9888], ["Te", 0.4037, 0.1364, 0.1463], ["Mo", 0.9017, 0.8013, 0.0674], ["Te", 0.5693, 0.4702, 0.9884], ["Te", 0.5689, 0.4699, 0.1463], ["Mo", 0.9025, 0.303, 0.0686], ["Te", 0.5679, 0.9675, 0.9894], ["Te", 0.5663, 0.9673, 0.1459], ["Zr", 0.6435, 0.1115, 0.5933], ["O", 0.2994, 0.7771, 0.2934], ["O", 0.1898, 0.4391, 0.5007], ["O", 0.7298, 0.7978, 0.36], ["O", 0.0313, 0.6398, 0.278], ["Zr", 0.918, 0.0497, 0.7839], ["O", 0.9803, 0.3574, 0.5952], ["O", 0.2554, 0.5818, 0.3954], ["Zr", 0.9581, 0.3243, 0.6897], ["O", 0.2505, 0.9439, 0.5968], ["Zr", 0.356, 0.7775, 0.3815], ["Zr", 0.9012, 0.1585, 0.4713], ["O", 0.4536, 0.9484, 0.6161], ["O", 0.5588, 0.121, 0.684], ["Zr", 0.9924, 0.2206, 0.3294], ["O", 0.8776, 0.0369, 0.3464], ["O", 0.1724, 0.3681, 0.8744], ["O", 0.4856, 0.252, 0.7544], ["O", 0.7518, 0.345, 0.6163], ["O", 0.2298, 0.8557, 0.3759], ["O", 0.2352, 0.6081, 0.7641], ["O", 0.0375, 0.2073, 0.6534], ["O", 0.6541, 0.6781, 0.6461], ["O", 0.6196, 0.8294, 0.4466], ["Zr", 0.0841, 0.4885, 0.4402], ["O", 0.0105, 0.8558, 0.323], ["Zr", 0.79, 0.7395, 0.7317], ["O", 0.0509, 0.1794, 0.5246], ["O", 0.347, 0.7532, 0.4754], ["O", 0.2403, 0.0152, 0.2741], ["O", 0.6581, 0.9386, 0.619], ["O", 0.8651, 0.6374, 0.7545], ["O", 0.5724, 0.4443, 0.6958], ["O", 0.7492, 0.3142, 0.7306], ["Zr", 0.1136, 0.4695, 0.832], ["O", 0.1692, 0.8133, 0.495], ["O", 0.9962, 0.5857, 0.4018], ["O", 0.6278, 0.4818, 0.4456], ["Hf", 0.0583, 0.8407, 0.6292], ["O", 0.8362, 0.7048, 0.4242], ["O", 0.2235, 0.112, 0.3939], ["Zr", 0.9122, 0.8855, 0.3804], ["Zr", 0.1826, 0.1581, 0.6731], ["O", 0.5209, 0.2126, 0.5852], ["O", 0.132, 0.2184, 0.2899], ["Zr", 0.158, 0.3486, 0.5833], ["Zr", 0.487, 0.8069, 0.6527], ["O", 0.5945, 0.129, 0.8162], ["Zr", 0.226, 0.2477, 0.4535], ["O", 0.1893, 0.0753, 0.5028], ["O", 0.2922, 0.7056, 0.5959], ["O", 0.7345, 0.9876, 0.8108], ["Zr", 0.2345, 0.2562, 0.8386], ["O", 0.4484, 0.282, 0.3092], ["O", 0.128, 0.1385, 0.76], ["O", 0.2911, 0.7993, 0.7011], ["Zr", 0.6677, 0.9284, 0.366], ["Zr", 0.3604, 0.9935, 0.6815], ["Zr", 0.1491, 0.8285, 0.2962], ["Zr", 0.6496, 0.6648, 0.4276], ["O", 0.508, 0.7416, 0.5652], ["O", 0.5027, 0.9564, 0.3927], ["Zr", 0.9978, 0.9727, 0.5221], ["O", 0.165, 0.4625, 0.6559], ["O", 0.8943, 0.2984, 0.2796], ["O", 0.5641, 0.25, 0.4231], ["Hf", 0.6745, 0.0968, 0.7505], ["O", 0.4232, 0.3011, 0.8559], ["O", 0.4402, 0.8479, 0.8466], ["Zr", 0.3894, 0.537, 0.3567], ["Zr", 0.4904, 0.5141, 0.6375], ["Zr", 0.5404, 0.4398, 0.7885], ["O", 0.833, 0.9047, 0.5737], ["O", 0.9282, 0.334, 0.4754], ["O", 0.4038, 0.2856, 0.5006], ["Zr", 0.2669, 0.1718, 0.3107], ["Zr", 0.4442, 0.1509, 0.8235], ["O", 0.8744, 0.1804, 0.7558], ["O", 0.7964, 0.0938, 0.5461], ["O", 0.9917, 0.4969, 0.7124], ["O", 0.8144, 0.5426, 0.5288], ["Zr", 0.3701, 0.6094, 0.5124], ["Zr", 0.6712, 0.8784, 0.5286], ["O", 0.019, 0.3953, 0.3633], ["O", 0.1509, 0.9428, 0.7031], ["O", 0.3423, 0.1472, 0.6588], ["O", 0.9382, 0.8868, 0.7901], ["Zr", 0.9327, 0.4863, 0.3233], ["O", 0.1349, 0.7922, 0.8124], ["O", 0.6952, 0.2508, 0.514], ["Zr", 0.5884, 0.3911, 0.3637], ["O", 0.0348, 0.8887, 0.4463], ["O", 0.6334, 0.6301, 0.775], ["Hf", 0.291, 0.7888, 0.7949], ["Zr", 0.5817, 0.102, 0.4498], ["O", 0.8436, 0.9468, 0.7061], ["O", 0.3523, 0.4187, 0.7927], ["O", 0.4825, 0.7378, 0.349], ["Zr", 0.8437, 0.4744, 0.7802], ["Zr", 0.2269, 0.9659, 0.4413], ["O", 0.4246, 0.6245, 0.6842], ["O", 0.0588, 0.2233, 0.4138], ["Zr", 0.2806, 0.4753, 0.7281], ["O", 0.3071, 0.4856, 0.28], ["O", 0.4549, 0.5741, 0.4505], ["Hf", 0.124, 0.9391, 0.7901], ["O", 0.0277, 0.1192, 0.8596], ["O", 0.5589, 0.9851, 0.5209], ["Zr", 0.8611, 0.0391, 0.6326], ["O", 0.3459, 0.9853, 0.772], ["O", 0.3125, 0.3542, 0.388], ["O", 0.8797, 0.7458, 0.6539], ["O", 0.0999, 0.3636, 0.7596], ["Zr", 0.6089, 0.3049, 0.6725], ["O", 0.691, 0.7118, 0.5161], ["O", 0.3857, 0.0349, 0.4915], ["O", 0.7869, 0.1553, 0.6574], ["Zr", 0.1594, 0.6278, 0.6661], ["O", 0.2435, 0.2386, 0.5882], ["Zr", 0.9723, 0.6845, 0.4745], ["O", 0.2406, 0.0795, 0.8424], ["O", 0.6473, 0.9892, 0.2892], ["O", 0.0578, 0.6803, 0.6257], ["Hf", 0.7648, 0.6655, 0.5803], ["O", 0.7399, 0.0987, 0.4202], ["O", 0.8778, 0.9736, 0.4619], ["O", 0.5988, 0.4805, 0.5784], ["O", 0.3127, 0.3577, 0.6803], ["O", 0.5487, 0.9162, 0.7237], ["O", 0.7532, 0.4352, 0.3301], ["O", 0.0574, 0.0121, 0.6144], ["O", 0.6852, 0.435, 0.8216], ["O", 0.0324, 0.5627, 0.5093], ["O", 0.5604, 0.5446, 0.353], ["O", 0.3519, 0.4868, 0.5782], ["O", 0.9474, 0.4489, 0.84], ["Zr", 0.3341, 0.1436, 0.5651], ["O", 0.2152, 0.6532, 0.8682], ["O", 0.9588, 0.7899, 0.5482], ["Zr", 0.8769, 0.4062, 0.5467], ["Zr", 0.3371, 0.8586, 0.5418], ["Zr", 0.5957, 0.3632, 0.5095], ["H", 0.2445, 0.4029, 0.2669], ["H", 0.3058, 0.7201, 0.2667], ["H", 0.5703, 0.9777, 0.2727], ["H", 0.8229, 0.247, 0.2551], ["H", 0.9969, 0.1467, 0.8919], ["H", 0.6613, 0.9144, 0.8265], ["H", 0.425, 0.7953, 0.8802], ["H", 0.1666, 0.6769, 0.8928]]}, "definitions": "The barrier for holes is the channel's valence edge less the insulator's, and that for electrons is the insulator's conduction edge less the channel's. By our own rule, the glass's valence edge passes over one filled level for every 20 anions, which in oxides usually puts it 0.2 to 0.7 eV under the highest, and with nitrogen can put it further. Its conduction edge passes over up to as many empty levels that are spread over fewer than ten atoms.", "run_times": ["r²SCAN and HSE06 on the channel in our DFT code, 2 runs (3 to 12 atoms): 17 to 235 s each on 16 vCPUs (AMD EPYC, Intel Xeon).", "melt, quench and vibrations of the glass with PET-MAD, 6 runs (99 atoms): 2,124 to 2,845 s each on 4 vCPUs (AMD EPYC).", "r²SCAN relaxation of the glass in our DFT code, 6 runs (99 atoms): 138 to 307 s each on 16 vCPUs (AMD EPYC).", "levels of the glass in our DFT code, once with HSE06 and twice with dielectric-dependent PBE0, 6 runs (99 atoms): 221 to 571 s each on 16 vCPUs (AMD EPYC, Intel Xeon).", "melt and quench of the film with PET-MAD, 16 runs (150 atoms): 2,402 to 4,695 s each on 4 vCPUs (AMD EPYC).", "relaxation of the sheet on the film with PET-MAD and D3, 16 runs (186 atoms): 472 to 1,298 s each on 4 vCPUs (AMD EPYC).", "r²SCAN+rVV10 relaxation of the stack in our DFT code, 16 runs (186 atoms): 109 to 322 s each on 16 vCPUs (AMD EPYC, Intel Xeon)."]}